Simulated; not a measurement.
{"formula": "LiTiF5", "space_group": "C2/c", "property": "point defect", "of": {"defect": "Ta on Ti's site"}, "method": {"name": "HSE06 supercell at one k-point, with the atoms held where r²SCAN left them after a search in PBEsol, and corrected for its size", "program": "VASP 6.6.1, with our DFT code for the band gap and the permittivities, and pydefect 0.10.1 for the correction"}, "notes": ["Charges from +1 to −1 were calculated, in a supercell of 70 atoms whose images lie 10.1 Å apart. There, at one mean-value k-point, away from Γ, VASP relaxed ten defect structures with PBEsol, and then, with r²SCAN, the best at each charge that the defect held. A relaxation stops, often at its first step in the second functional, once it is predicted to gain under 4 meV more in the first or 8 meV in the second, and that gain is counted. One that runs out of steps may have up to 50 meV left. The size correction (after Kumagai and Oba) uses a static permittivity of 5 to 26 by axis.", "Only the nearest neighbours are listed, so longer bonds may be left out.", "Spin–orbit coupling is left out, though it is strong in the 5d shell of Ta, so any level or spin that involves that shell is less sure.", "The remaining notes are on the crystal's structure and ground state.", "The gap of a halide in r²SCAN is typically 25 to 35% too narrow, by our tests."], "caution": "Some of these results are doubtful; see the notes after them.", "structure": {"cell": {"a": 8.129, "b": 6.733, "c": 7.559, "beta": 118.66}, "sites": [["Li", "4e", 0, 0.4414, 0.25], ["Ti", "4a", 0, 0, 0], ["F", "4e", 0, 0.9296, 0.25], ["F", "8f", 0.0299, 0.2632, 0.4564], ["F", "8f", 0.2445, 0.4653, 0.861]], "relaxed_in": "r²SCAN", "starting_structure": "a calculated one from the Alexandria database"}, "values": {"host_band_gap_eV": 6.38, "stable_charges": [1, 0], "further_charges_may_be_stable": true, "transition_levels": [{"charges": "+1/0", "above_valence_band_eV": 5.67, "below_conduction_band_eV": 0.7}]}, "ground_state": {"method": "r²SCAN", "program": "our DFT code", "energy_above_hull_meV_per_atom": 12, "magnetic_order": "none"}, "notes_on_the_results": {"notes": ["VASP then ran HSE06 on two of the defect's structures and on the perfect cell, with the atoms held. Those are the states that were stable in r²SCAN or might become so, with any other spin that lay lowest in PBEsol but that neither of the two could hold, and the hybrid hasn't tested any other charge. The valence-band top is the perfect cell's highest level, moved by r²SCAN's step from its k-point to the true top, and the gap of 6.4 eV is HSE06's by our DFT code.", "As the Fermi level rises through the gap, the defect's charge goes from +1 to 0. (+1/0) lies 5.67 eV above the valence-band top and 0.70 eV below the conduction-band bottom. No negative state was found to be stable in the gap (but no starting structure put a second electron into the first one's distortion).", "Counting from the valence-band top, the study from r²SCAN's energies, in the same gap, has (+1/0) at 4.59 eV. That study's energy at a charge of 0 isn't plain r²SCAN's, whose self-interaction tends to spread a carrier. The trapped electron's energy is taken from its orbital, as calculated in the same structure without that carrier.", "At a charge of +1, it has 6 F at 1.90 to 1.94 Å, where Ti had 6 F at 1.84 to 1.95 Å. At a charge of 0, with one unpaired electron and 91% of the atoms' spin on one Ti, it has 6 F at 1.89 to 1.95 Å, where Ti had 6 F at 1.84 to 1.95 Å.", "With self-interaction taken out, the study in r²SCAN traps an electron 1.79 eV from the conduction-band bottom, at a charge of 0. Methods can differ by half an eV or more on such a carrier, even on one structure.", "Where Ta has a partly filled d or f shell, its levels are less sure, since its structures and spins come from semilocal functionals, and a hybrid too can misplace such a shell. At a charge of −1 the extra electrons spread widely from each of the search's usual starting structures that settled in PBEsol, whose conduction band lies too low. A DX centre isn't ruled out.", "HSE06 often makes so wide a gap too narrow, by a few tenths of an eV or, in the widest, by over 2 eV, so levels may lie further from one edge or both than is given, and one just inside the true gap may be missed."], "on_the_method": {"known_error": "Twenty donors' levels were 0.13 eV from measured ones on average, but the eight deeper than 0.1 eV were 0.3 off and the worst 1.2."}}, "run_times": {"this_property": ["Our DFT code, r²SCAN single point (14 atoms, 63 k-points): 12 s on 4 vCPUs (Intel Xeon).", "Our DFT code, HSE06 single point with band energies (14 atoms, 32 k-points, bands at 1 k-point): 27 s on 16 vCPUs (Intel Xeon).", "Our DFT code, r²SCAN single point with band energies (14 atoms, 128 k-points, bands at 4 k-points): 10 s on 4 vCPUs (Intel Xeon).", "Our DFT code, r²SCAN DFPT Γ-point phonons, permittivity and Born charges with their ground state (14 atoms, 63 k-points, further k-points of its own for the field's response): 40 s on 16 vCPUs (Intel Xeon).", "pydefect, finite-size charge corrections, 14 runs: 2 to 3 s each on 4 vCPUs, summing to 29 s.", "Its runs, timed or not, include those on the perfect crystal, and the semilocal search for the defect's structures."]}}